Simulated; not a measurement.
{"material": "amorphous Ga₀.₇Ta₀.₃O₁.₅₄N₀.₁₇ on SiGe", "family": "amorphous insulators on silicon, germanium and other cubic channels", "design": {"channel": "SiGe", "host": "Ga", "guest": "Ta", "share": 0.3, "nitrogen": 0.1}, "what": "one cell of amorphous Ga₀.₇Ta₀.₃O₁.₅₄N₀.₁₇", "formula": "Ga30Ta13N7O67", "method": "Quenched from the melt with the learned potential PET-MAD, which also gave the vibrations, and relaxed with its cell in r²SCAN (our DFT code). The gap with vibrations is from one snapshot, so its difference from the gap at rest is noisy. A gap is at Γ. It passes over one filled level for every 20 anions, and up to as many empty ones that are spread over fewer than ten atoms. The optical permittivity is from r²SCAN in VASP.", "check_against_measurements": {"summary": "This method failed its check, against internal photoemission from one group on 12 channels and photoemission from seven groups on silicon. Between channels, a change in the insulator's conduction edge over the channel's valence edge was 0.68 eV off (root mean square), where 0.5 was allowed and predicting no change gives 0.70. A change of insulator was 0.69 eV off for electrons, against 0.64, and 0.87 for holes, against 0.92. Without silica, both were about twice as far off as predicting no change. Against internal photoemission, the conduction edges of insulators other than silica lay 0.5 eV too low on silicon, on average, and 0.5 eV too high on germanium. Barriers for holes were 0.7 eV too high on average, and Al₂O₃'s and HfO₂'s on silicon 0.9 to 2.3 eV too high. Nine of the alloy channels weren't compared, SiGe among them. The channel's gap, which the barrier for electrons subtracts, is unchecked, as are the density, the permittivity and the bonds.", "properties": {}}, "caveats": ["By our own rule, a cell is partly crystallised if its cations' strongest Bragg peak is over half a perfect crystal's. Glassy ones have 0.15 to 0.4 of it, and some lie between.", "The hybrid's gaps of these glasses can miss those of real films by about 2 eV either way. Silica's is 9.9 eV against a measured 8.9 (Afanas'ev and Stesmans, 2000)."], "quench_ps": 15.6, "partly_crystallised": false, "density_g_cm3": 6.243, "optical_permittivity_zz": 3.861, "gap_ev": {"r2scan": 3.472, "hse06": 4.514, "dielectric_dependent_pbe0": 5.339, "dielectric_dependent_pbe0_with_vibrations": 5.29}, "cations": {"Ga": {"anions_around": 4.367, "median_bond_angstrom": 1.893}, "Ta": {"anions_around": 5.846, "median_bond_angstrom": 1.997}}, "largest_force_left_ev_angstrom": 0.042, "structure_from_learned_potential": {"lattice_angstrom": [[11.44, 0.0, 0.0], [0.0, 11.44, 0.0], [0.0, 0.0, 11.44]], "sites_fractional": [["Ga", 0.6547, 0.0235, 0.5463], ["O", 0.6984, 0.1069, 0.6803], ["Ga", 0.4944, 0.3807, 0.9789], ["O", 0.4851, 0.034, 0.7563], ["O", 0.7387, 0.5678, 0.7516], ["O", 0.6702, 0.3336, 0.5511], ["O", 0.2767, 0.3677, 0.2678], ["Ga", 0.6908, 0.8697, 0.0119], ["O", 0.4427, 0.2268, 0.407], ["Ga", 0.1868, 0.8897, 0.2654], ["O", 0.1811, 0.6598, 0.8598], ["O", 0.2953, 0.079, 0.5981], ["O", 0.7766, 0.2099, 0.0674], ["N", 0.8884, 0.733, 0.593], ["Ta", 0.5586, 0.1276, 0.3124], ["O", 0.4998, 0.4763, 0.8498], ["O", 0.1965, 0.1568, 0.1263], ["O", 0.56, 0.2331, 0.9448], ["O", 0.0124, 0.9723, 0.4606], ["O", 0.516, 0.4448, 0.3662], ["O", 0.4548, 0.2563, 0.6391], ["O", 0.9497, 0.6778, 0.8033], ["O", 0.9409, 0.3872, 0.4337], ["O", 0.3272, 0.6434, 0.4672], ["O", 0.1446, 0.5336, 0.0926], ["Ga", 0.8577, 0.0878, 0.4412], ["Ta", 0.5127, 0.3526, 0.5193], ["O", 0.4007, 0.1102, 0.2279], ["Ga", 0.1957, 0.7447, 0.4638], ["Ga", 0.0165, 0.4176, 0.0846], ["Ta", 0.1564, 0.0538, 0.4991], ["O", 0.1265, 0.5305, 0.3874], ["Ta", 0.5044, 0.0821, 0.9081], ["O", 0.3627, 0.6453, 0.709], ["O", 0.9539, 0.5343, 0.2015], ["O", 0.6534, 0.4164, 0.0409], ["Ga", 0.5998, 0.7496, 0.2637], ["Ga", 0.2368, 0.7397, 0.7352], ["O", 0.3226, 0.5894, 0.2472], ["O", 0.859, 0.1781, 0.8533], ["O", 0.1393, 0.1443, 0.8442], ["Ga", 0.4205, 0.8236, 0.1086], ["Ga", 0.0666, 0.646, 0.1938], ["O", 0.0747, 0.9983, 0.6608], ["Ta", 0.7579, 0.3225, 0.953], ["O", 0.7687, 0.3966, 0.2668], ["N", 0.2473, 0.9124, 0.4207], ["O", 0.4525, 0.9691, 0.0181], ["Ga", 0.9884, 0.9188, 0.0612], ["N", 0.5055, 0.5014, 0.6162], ["Ga", 0.7806, 0.9695, 0.2349], ["O", 0.7347, 0.8308, 0.3173], ["O", 0.9899, 0.0868, 0.0495], ["Ga", 0.3232, 0.0617, 0.0915], ["Ga", 0.3767, 0.9581, 0.6697], ["Ga", 0.3782, 0.486, 0.739], ["Ta", 0.6042, 0.4451, 0.227], ["Ga", 0.0551, 0.728, 0.9177], ["Ga", 0.0047, 0.1878, 0.9253], ["N", 0.7978, 0.9373, 0.5146], ["O", 0.8086, 0.6185, 0.4128], ["Ga", 0.3046, 0.2183, 0.31], ["Ga", 0.4147, 0.8834, 0.4213], ["Ga", 0.4613, 0.663, 0.5671], ["O", 0.8969, 0.3558, 0.6915], ["O", 0.0222, 0.7498, 0.0743], ["O", 0.3251, 0.3968, 0.9856], ["O", 0.6087, 0.2606, 0.2335], ["O", 0.584, 0.7965, 0.1023], ["O", 0.5819, 0.7131, 0.4487], ["O", 0.466, 0.4558, 0.1277], ["N", 0.1216, 0.7579, 0.6104], ["O", 0.2734, 0.8977, 0.7796], ["O", 0.4505, 0.815, 0.2783], ["O", 0.6421, 0.5999, 0.2291], ["O", 0.3469, 0.1487, 0.9467], ["O", 0.1365, 0.2303, 0.5776], ["Ga", 0.7722, 0.2572, 0.6542], ["O", 0.6873, 0.1354, 0.4271], ["Ta", 0.3162, 0.5397, 0.0946], ["Ta", 0.9444, 0.8948, 0.6041], ["Ta", 0.784, 0.7204, 0.7549], ["O", 0.6719, 0.771, 0.6397], ["O", 0.6289, 0.0195, 0.2111], ["O", 0.6652, 0.0067, 0.9194], ["Ta", 0.0567, 0.1373, 0.2089], ["O", 0.2777, 0.3549, 0.7611], ["O", 0.7295, 0.7702, 0.8969], ["O", 0.8264, 0.906, 0.0933], ["O", 0.523, 0.9996, 0.4511], ["O", 0.0695, 0.4893, 0.6238], ["O", 0.4195, 0.8322, 0.5792], ["O", 0.2767, 0.9074, 0.1324], ["O", 0.898, 0.1863, 0.5575], ["O", 0.054, 0.9601, 0.2093], ["Ga", 0.7795, 0.0447, 0.8073], ["Ga", 0.878, 0.4963, 0.3375], ["O", 0.887, 0.413, 0.9814], ["O", 0.0906, 0.3193, 0.9698], ["Ta", 0.2762, 0.4921, 0.383], ["N", 0.8755, 0.1024, 0.2793], ["Ga", 0.0176, 0.6354, 0.6516], ["O", 0.6951, 0.3332, 0.7905], ["Ga", 0.8123, 0.2468, 0.2183], ["Ga", 0.1414, 0.9892, 0.8079], ["Ta", 0.745, 0.7545, 0.4783], ["Ga", 0.2921, 0.261, 0.6256], ["N", 0.1586, 0.1432, 0.3555], ["O", 0.3655, 0.6828, 0.0397], ["O", 0.8612, 0.9175, 0.7507], ["O", 0.0555, 0.8967, 0.9103], ["Ga", 0.6195, 0.4667, 0.7359], ["O", 0.1305, 0.7424, 0.3055], ["O", 0.3162, 0.39, 0.5131], ["Ta", 0.0058, 0.3459, 0.5745], ["Ga", 0.2386, 0.2791, 0.908], ["O", 0.9836, 0.2898, 0.1886]]}, "structure_after_r2scan": {"lattice_angstrom": [[11.583, 0.035, -0.038], [0.035, 11.19, -0.003], [-0.038, -0.003, 11.521]], "sites_fractional": [["Ga", 0.6567, 0.0238, 0.5437], ["O", 0.6981, 0.1058, 0.6792], ["Ga", 0.4931, 0.3848, 0.981], ["O", 0.4835, 0.0333, 0.7583], ["O", 0.7353, 0.5674, 0.7549], ["O", 0.6697, 0.3336, 0.5537], ["O", 0.2781, 0.3695, 0.2655], ["Ga", 0.6911, 0.8687, 0.0152], ["O", 0.4449, 0.2244, 0.4057], ["Ga", 0.1897, 0.8887, 0.2645], ["O", 0.18, 0.6565, 0.8587], ["O", 0.2947, 0.0784, 0.5968], ["O", 0.7742, 0.2092, 0.066], ["N", 0.8878, 0.7305, 0.5954], ["Ta", 0.5585, 0.1224, 0.3084], ["O", 0.4975, 0.4779, 0.8503], ["O", 0.1979, 0.1592, 0.1277], ["O", 0.554, 0.2341, 0.9464], ["O", 0.0157, 0.9702, 0.4604], ["O", 0.5169, 0.4457, 0.3679], ["O", 0.4555, 0.2541, 0.6371], ["O", 0.9498, 0.6745, 0.8033], ["O", 0.9421, 0.3878, 0.4328], ["O", 0.3288, 0.6466, 0.4671], ["O", 0.1429, 0.5344, 0.096], ["Ga", 0.8558, 0.0901, 0.4382], ["Ta", 0.5144, 0.35, 0.5189], ["O", 0.4007, 0.1068, 0.2277], ["Ga", 0.1924, 0.7436, 0.4647], ["Ga", 0.0152, 0.4206, 0.0828], ["Ta", 0.1554, 0.0542, 0.4977], ["O", 0.1298, 0.5312, 0.395], ["Ta", 0.5029, 0.0799, 0.9096], ["O", 0.3591, 0.6473, 0.7069], ["O", 0.952, 0.5362, 0.2021], ["O", 0.6523, 0.4203, 0.0405], ["Ga", 0.6019, 0.7522, 0.2669], ["Ga", 0.2326, 0.7384, 0.7348], ["O", 0.3211, 0.5932, 0.2493], ["O", 0.8582, 0.1778, 0.8531], ["O", 0.137, 0.1478, 0.8423], ["Ga", 0.4234, 0.8205, 0.1102], ["Ga", 0.0634, 0.6487, 0.1934], ["O", 0.0753, 0.9983, 0.6609], ["Ta", 0.7564, 0.3259, 0.9539], ["O", 0.7675, 0.395, 0.2664], ["N", 0.2489, 0.9108, 0.4195], ["O", 0.453, 0.9658, 0.0197], ["Ga", 0.9878, 0.9199, 0.0589], ["N", 0.5034, 0.5012, 0.6186], ["Ga", 0.7836, 0.9689, 0.2338], ["O", 0.7357, 0.8324, 0.3194], ["O", 0.9914, 0.0902, 0.0481], ["Ga", 0.3227, 0.0609, 0.09], ["Ga", 0.3765, 0.9576, 0.6716], ["Ga", 0.3778, 0.4872, 0.74], ["Ta", 0.6025, 0.4439, 0.229], ["Ga", 0.0552, 0.7256, 0.9163], ["Ga", 0.0033, 0.1912, 0.9223], ["N", 0.8018, 0.9386, 0.5123], ["O", 0.8092, 0.6186, 0.4138], ["Ga", 0.3067, 0.2175, 0.3114], ["Ga", 0.4142, 0.8816, 0.4214], ["Ga", 0.4617, 0.6637, 0.5682], ["O", 0.8957, 0.3601, 0.6897], ["O", 0.0212, 0.7499, 0.0712], ["O", 0.3243, 0.3967, 0.987], ["O", 0.6055, 0.2594, 0.2314], ["O", 0.5861, 0.7926, 0.1035], ["O", 0.5839, 0.7148, 0.4502], ["O", 0.4654, 0.4555, 0.1298], ["N", 0.1186, 0.7578, 0.6101], ["O", 0.2725, 0.8978, 0.7789], ["O", 0.4529, 0.8162, 0.2778], ["O", 0.6451, 0.6, 0.2327], ["O", 0.3431, 0.1452, 0.9462], ["O", 0.1363, 0.2289, 0.5761], ["Ga", 0.7728, 0.2591, 0.6573], ["O", 0.6869, 0.1362, 0.4231], ["Ta", 0.3132, 0.5378, 0.099], ["Ta", 0.9473, 0.895, 0.6046], ["Ta", 0.7858, 0.721, 0.7566], ["O", 0.676, 0.7747, 0.6412], ["O", 0.6326, 0.0174, 0.2064], ["O", 0.6634, 0.0067, 0.9196], ["Ta", 0.0601, 0.1383, 0.2072], ["O", 0.2797, 0.3534, 0.7602], ["O", 0.7331, 0.7731, 0.8974], ["O", 0.8279, 0.9057, 0.0928], ["O", 0.5277, 0.9958, 0.4466], ["O", 0.0719, 0.4853, 0.6268], ["O", 0.4235, 0.8341, 0.5791], ["O", 0.2783, 0.9042, 0.1333], ["O", 0.8967, 0.1852, 0.5584], ["O", 0.0572, 0.96, 0.2068], ["Ga", 0.776, 0.0432, 0.8078], ["Ga", 0.8758, 0.4962, 0.3353], ["O", 0.8849, 0.4155, 0.983], ["O", 0.0892, 0.3241, 0.9674], ["Ta", 0.2777, 0.4937, 0.3846], ["N", 0.8782, 0.1022, 0.2784], ["Ga", 0.0159, 0.6331, 0.653], ["O", 0.6937, 0.3318, 0.7921], ["Ga", 0.8164, 0.2464, 0.2143], ["Ga", 0.1414, 0.9896, 0.8073], ["Ta", 0.7458, 0.7558, 0.4808], ["Ga", 0.2933, 0.2596, 0.6243], ["N", 0.1599, 0.1447, 0.355], ["O", 0.365, 0.6804, 0.0408], ["O", 0.862, 0.9179, 0.7484], ["O", 0.0555, 0.8976, 0.9084], ["Ga", 0.6155, 0.4678, 0.7383], ["O", 0.1261, 0.743, 0.3066], ["O", 0.3184, 0.3869, 0.5109], ["Ta", 0.0037, 0.3439, 0.5736], ["Ga", 0.2368, 0.28, 0.9071], ["O", 0.9831, 0.2919, 0.1866]]}, "run_times": ["r²SCAN and HSE06 on the channel's crystal in our DFT code (8 atoms): 40 s on 16 vCPUs (AMD EPYC).", "melt, quench and vibrations of the glass with PET-MAD, 6 runs (117 atoms): 1,691 to 1,988 s each on 4 vCPUs (AMD EPYC, Intel Xeon).", "r²SCAN relaxation of the glass in our DFT code, 6 runs (117 atoms): 135 to 713 s each on 16 vCPUs (AMD EPYC, Intel Xeon).", "levels of the glass in our DFT code, once with HSE06 and twice with dielectric-dependent PBE0, 6 runs (117 atoms): 462 to 620 s each on 16 vCPUs (AMD EPYC, Intel Xeon).", "melt and quench of the insulator on the channel with PET-MAD, 10 runs (239 atoms): 465 to 1,227 s each on 16 vCPUs (AMD EPYC, Intel Xeon).", "r²SCAN relaxation of the stack in our DFT code, 10 runs (239 atoms): 281 to 598 s each on 16 vCPUs (AMD EPYC, Intel Xeon)."]}